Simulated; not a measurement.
{"formula": "TiV4Mn5", "space_group": "P4/mmm", "property": "orbital make-up of the electronic states", "method": {"name": "r²SCAN, with Löwdin's projections of the states", "program": "our DFT code", "known_error": "In our tests on 61 crystals, our DFT code and VASP agreed within 0.05 eV on a centre and 1 point on a share nine times in ten, but another choice of orbitals often changes a share by 10 to 60% of itself, and typically moves a centre by 0.1 eV, or by 0.3 for an early metal's d and 0.7 for a metal's p."}, "notes": ["Our DFT code projects the states on free atoms' orbitals, made orthogonal by Löwdin's method, and our own script averages over energy, so counts and shares are approximate.", "A shell's centre is the mean energy of the middle 80% of its filled states, over all its element's atoms, and its marks are the means around their 10% and 90% points. Its count includes its share of the bonds, so a formally empty shell has one too.", "Energies are from the Fermi level, and states are counted down to −12 eV, or −17 for Ti 3d and V 3d. A shell may have gaps between its marks, so its centre is a mean and needn't be a level. Weight in a distant band can pull a mark far out, and the centre too.", "Densities of states are of both spins, and are converged to about 5%, except beside narrow peaks and in dips. Those at the Fermi level are averaged over about 0.1 eV, so beside a steep edge they take in its tail.", "The rest of the states lies in shells that aren't named, such as most elements' outer s, or in no orbital, as between the atoms. Most metals' empty p shells aren't projected on, so their neighbours' counts and shares take in part of that weight.", "The remaining notes are on the crystal's structure and ground state.", "r²SCAN can give a metal moments that are too large, or that the real one lacks, and can choose the wrong order.", "r²SCAN's large moments on V made several metals' volumes over 5% too large in our tests."], "structure": {"cell": {"a": 2.968, "c": 14.949}, "sites": [["Ti", "1a", 0, 0, 0], ["V", "2g", 0, 0, 0.2005], ["V", "2g", 0, 0, 0.4003], ["Mn", "1d", 0.5, 0.5, 0.5], ["Mn", "2h", 0.5, 0.5, 0.1066], ["Mn", "2h", 0.5, 0.5, 0.3021]], "relaxed_in": "r²SCAN", "starting_structure": "a calculated one from the Open Quantum Materials Database"}, "values": {"filled_shells": {"Ti 3d": {"electrons_per_atom": 2.9, "centre_eV": -1.81, "lower_mark_eV": -3.5, "upper_mark_eV": -0.4}, "V 3d": {"electrons_per_atom": 3.9, "centre_eV": -1.99, "lower_mark_eV": -3.7, "upper_mark_eV": -0.6}, "Mn 3d": {"electrons_per_atom": 5.9, "centre_eV": -2.33, "lower_mark_eV": -3.6, "upper_mark_eV": -0.9}}, "states_at_the_fermi_level_per_eV_per_atom": 0.47, "mean_states_per_eV_per_atom_in_ranges_from_the_fermi_level": {"−1.5 to 0 eV": 1.02, "−0.3 to 0 eV": 0.55, "0 to 0.3 eV": 0.43, "0 to 1.5 eV": 0.8}, "shares_at_the_fermi_level_percent": {"Mn 3d": 39, "V 3d": 31, "Ti 3d": 10, "the rest": 20}, "states_at_the_fermi_level_per_eV_per_atom_of_its_element": {"Ti 3d": 0.45, "V 3d": 0.36, "Mn 3d": 0.37}}, "ground_state": {"method": "r²SCAN", "program": "our DFT code", "energy_above_hull_meV_per_atom": 0, "magnetic_order": "ferrimagnetic"}, "notes_on_the_results": {"notes": ["Within 1.5 eV of the Fermi level the density of states, per eV and atom and averaged over about 0.1 eV, is highest (1.73) at the upper end of that range. Within 1.5 eV of the Fermi level it is lowest (0.41) at +0.10 eV."]}, "run_times": {"this_property": ["Our DFT code, r²SCAN single point with density of states (10 atoms, 432 k-points, 2,420-point k-mesh for the density of states, spin-polarised): 32 s on 16 vCPUs (AMD EPYC)."]}}